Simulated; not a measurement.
{"formula": "ZnAs", "space_group": "Pbca", "property": "relaxed structure and ground state", "method": {"name": "r²SCAN", "program": "dft", "in_general": "The crystal is relaxed with density functional theory in a plane-wave PAW code, using r²SCAN, a meta-GGA functional, with spin. DFT starts from a learned potential's guess (PET-MAD or PET-OMat) where that lies near the starting structure, and from the starting structure too where the guess goes far. A few collinear magnetic orders are tried wherever a moment survives, and the relaxation keeps the starting symmetry unless such an order lowers it. All this is at 0 K, for perfectly ordered crystals, without zero-point energy, spin–orbit coupling, a Hubbard U or long-range dispersion forces."}, "values": {"volume_Å3_per_atom": 19.43, "density_g_per_cm3": 6.0, "formation_energy_eV_per_atom": -0.198, "cohesive_energy_eV_per_atom": 2.37, "band_gap_eV": 0.62, "least_direct_gap_eV": 1.03, "magnetic_order": "none"}, "structure": {"cell": {"a": 5.676, "b": 7.24, "c": 7.563}, "sites": [["Zn", "8c", 0.0361, 0.1149, 0.1333], ["As", "8c", 0.1367, 0.5738, 0.8991]], "relaxed_in": "r²SCAN", "starting_structure": "a measured one from the Crystallography Open Database", "before_relaxation": {"space_group": "Pbca", "cell": {"a": 5.673, "b": 7.275, "c": 7.557}, "sites": [["Zn", "8c", 0.0414, 0.1202, 0.1355], ["As", "8c", 0.1382, 0.5727, 0.8992]]}}, "measured": ["Measured at 300 K: a = 5.673 Å, b = 7.275 Å and c = 7.557 Å (Fischer et al., Inorganic Chemistry, 2014; COD 4340532). The relaxed volume is 0.3% smaller. In the measured cell, the relaxed fractional coordinates put every atom within 0.06 Å of its measured place. One Zn atom's nearest Zn in the measured crystal lies at 2.73 Å, and in the relaxed one those two lie 2.65 Å apart. Either the calculation or the measurement may be at fault, since published coordinates are often much less sure than the cell."], "notes_on_the_results": {"notes": ["Relaxed ZnAs: space group Pbca, 16 atoms in the primitive cell, 19.43 Å³ per atom, 6.00 g/cm³", "Neighbours: Zn has 4 As at 2.47 to 2.66 Å and 1 Zn at 2.65 Å [ZnAs₄, with angles of 89 to 132°]. As has 1 As at 2.43 Å and 4 Zn at 2.47 to 2.66 Å.", "Formation energy: −0.198 eV per atom, from hcp Zn (space group P6_3/mmc) and black As (space group Cmce, not its usual form).", "Magnetism: no moments survive from a start with parallel spins.", "Band gap (r²SCAN): 0.62 eV, indirect, from a point near k = (0.45, 0, 0) to a point near k = (0.28, 0.24, 0.12). At their nearest, the two edges' k-points lie 0.30 Å⁻¹ apart. The least direct gap is 1.03 eV, at a point near k = (0.47, 0, 0). Here k is in the reciprocal axes of the conventional cell."]}, "run_times": {"this_calculation": ["r²SCAN single point, 3 runs (16 atoms): from 16 s (120 k-points) to 19 s (128 k-points) on 4 vCPUs (AMD EPYC), summing to 53 s.", "r²SCAN relaxation (16 atoms, 72 k-points, 5 steps): 10 s on 16 vCPUs (AMD EPYC).", "r²SCAN single point with band energies, 3 runs (16 atoms, 72 k-points): from 9 s (bands at 44 k-points) to 11 s (bands at 45 k-points) on 16 vCPUs (AMD EPYC), summing to 31 s.", "Together these used 14 vCPU-minutes."]}}